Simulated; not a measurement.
{"material": "amorphous Ta₉₄Ga₆ oxide", "nominal_atomic_percent": {"Ga": 1.74, "O": 70.93, "Ta": 27.33}, "how_its_cells_were_made": "The learned potential PET-MAD-S 1.6 cooled 6 melts of about 102 atoms (starting temperature 4200 to 4500 K) at 92 to 99 K/ps, with its pressure corrected to DFT's, to 45% of their starting temperature, and then to 300 K in a few ps. VASP, in r²SCAN+rVV10 without spin, then relaxed each glass's atoms and volume at 0 K. Springs kept the hot anions from pairing. So fast a quench leaves more disorder than a real glass has, and the composition may really crystallise or unmix.", "cell": "Number 6 of 6. One cell's values scatter about the glass's.", "atoms_in_the_cell": {"Ga": 2, "O": 73, "Ta": 28}, "structure": {"method": "A learned potential's quench, last relaxed in r²SCAN+rVV10 by our DFT code.", "cubic_cell_side_angstrom": 11.355, "positions_angstrom": {"Ga": [[6.3, 0.28, 6.79], [5.7, 10.89, 3.83]], "O": [[1.33, 0.25, 0.43], [2.67, 11.34, 4.32], [5.92, 10.85, 1.92], [7.91, 9.54, 0.83], [0.25, 9.47, 0.07], [9.45, 7.91, 3.82], [1.11, 10.6, 7.05], [9.69, 0.29, 0.53], [4.52, 6.92, 10.27], [2.66, 7.83, 2.52], [8.45, 10.78, 9.45], [4.61, 9.29, 3.91], [9.71, 8.36, 9.57], [8.46, 5.71, 5.45], [10.64, 5.65, 10.92], [7.09, 8.3, 3.12], [3.39, 2.68, 5.89], [2.2, 8.74, 5.24], [7.63, 1.35, 5.97], [1.13, 8.92, 9.16], [5.0, 6.26, 2.63], [6.87, 10.01, 7.36], [11.34, 0.21, 9.4], [5.45, 1.08, 8.18], [9.07, 2.91, 4.67], [1.3, 3.09, 0.75], [10.59, 3.73, 2.02], [0.15, 6.61, 8.73], [0.15, 1.08, 2.61], [9.65, 10.23, 7.21], [6.03, 6.87, 5.34], [7.08, 8.14, 9.57], [6.59, 3.78, 4.63], [9.42, 1.55, 8.23], [5.42, 8.49, 0.66], [3.05, 5.23, 9.13], [5.1, 3.71, 8.79], [4.78, 4.77, 6.42], [11.19, 8.03, 6.46], [9.78, 2.63, 10.9], [0.69, 3.3, 4.53], [7.5, 11.33, 3.77], [3.22, 9.32, 10.63], [9.55, 10.17, 2.47], [11.21, 6.05, 4.93], [7.31, 0.8, 0.13], [2.88, 2.51, 8.4], [8.1, 1.88, 2.36], [0.42, 3.75, 9.59], [10.31, 4.14, 7.07], [7.71, 6.9, 0.94], [2.76, 2.45, 3.1], [1.83, 4.86, 6.71], [3.27, 10.4, 1.89], [8.65, 7.9, 6.92], [5.42, 1.66, 3.59], [6.67, 5.78, 7.84], [1.45, 4.97, 2.74], [4.79, 0.24, 10.82], [3.08, 5.79, 4.39], [8.84, 4.95, 9.28], [1.62, 7.03, 10.93], [7.62, 3.63, 7.15], [7.44, 2.51, 9.63], [2.81, 0.21, 9.28], [2.87, 7.76, 7.8], [3.5, 5.21, 0.78], [10.26, 7.67, 1.02], [5.01, 0.11, 5.48], [0.76, 9.78, 2.87], [6.23, 5.2, 10.63], [10.77, 1.42, 6.12], [4.1, 2.86, 10.91]], "Ta": [[2.85, 7.64, 9.71], [6.65, 5.14, 6.03], [7.97, 11.34, 1.74], [7.41, 2.1, 4.09], [11.07, 7.68, 10.58], [6.41, 7.23, 11.0], [9.29, 2.62, 6.51], [2.47, 9.61, 3.55], [3.03, 6.03, 2.47], [1.41, 8.74, 6.98], [3.4, 4.05, 7.44], [9.65, 7.15, 5.47], [5.55, 7.63, 3.75], [11.2, 10.86, 1.53], [4.59, 10.21, 0.64], [11.02, 3.85, 0.16], [1.46, 10.66, 10.18], [1.34, 5.01, 4.86], [10.69, 4.98, 8.77], [3.72, 1.59, 4.46], [8.77, 8.28, 1.95], [8.26, 9.2, 8.3], [10.82, 0.19, 7.54], [7.11, 4.25, 8.96], [4.21, 1.55, 9.43], [4.27, 4.68, 10.49], [8.68, 1.14, 10.23], [0.85, 2.82, 2.63]]}}, "density": {"method": "The volume that VASP's r²SCAN+rVV10 gave after the learned potential's quench.", "known_error": "It was 4% from the measured density (root mean square) in 45 oxide glasses and dense films.", "g_per_cm3": 7.23}, "thermal_conductivity": {"method": "Calculated by the harmonic theory of Allen and Feldman, in r²SCAN+rVV10 without spin, by our plane-wave PAW DFT code. That relaxed the cell's atoms again at its volume, to 0.003 eV/Å, and found its force constants by perturbation theory, at 500 eV and Γ. They were interpolated to 4×4×4 wavevectors, with the long-ranged forces of the Born charges. A mode's diffusivity sums its couplings to the others by the heat flux, and we gave that sum's delta function a Gaussian's standard deviation of 1.1 meV, which is four spacings of the lower half of the modes. The modes have Bose–Einstein statistics, and the structure is frozen at every temperature. Anharmonicity, the long free paths of sound waves, any electrons' heat and a film's interfaces are left out.", "known_error": "It usually reads low, and it failed its check on films. For about 55 bulk oxide glasses at room temperature, it gave a median 0.8 of the measured value, and 0.65 to 1.1 for eight in ten. About a quarter of those were measured as diffusivities, which we multiplied by our own heat capacities. For 19 oxide and nitride films the median was 0.8 too, but that range was 0.5 to 1.6, and it predicted the changes between one laboratory's films no better than assuming none. In–Zn and In–Ga–Zn oxides read 0.45 to 0.75, and no oxide of Hf or Zr could be checked. Other temperatures are nearly unchecked, and the cold values can be much lower still, as Si₃N₄'s was at 100 K.", "at_300_k_w_per_m_k": 0.647, "along_x_y_and_z_at_300_k_w_per_m_k": [0.621, 0.651, 0.668], "by_temperature_w_per_m_k": {"100 K": 0.348, "150 K": 0.462, "200 K": 0.543, "250 K": 0.603, "300 K": 0.647, "400 K": 0.705, "500 K": 0.739, "600 K": 0.76}}, "dielectric_response": {"method": "Perturbation theory in r²SCAN+rVV10 by our DFT code, on a shifted 2×2×2 mesh, with the ions' part from the harmonic modes at Γ. One soft mode can dominate that part in a cell.", "known_error": "These weren't themselves checked against measurements. In 356 oxide cells both constants were a median 2% above those of a method in VASP, whose static constant erred by about 25% against measured oxides. That one was 1.6 to 1.8 times too high for five of nine films with much La or Zr, and only 0.4 to 0.6 of the four highest measured constants, those of Nb₂O₅, SrTa₂O₆, LaLuO₃ and a bismuth borate.", "electronic_dielectric_constant": 4.12, "static_dielectric_constant": 17.0, "mean_born_charges_e": {"Ga": 3.11, "O": -2.41, "Ta": 6.06}}, "run_times": ["r²SCAN+rVV10 relaxation, perturbation theory with a field and Allen–Feldman sums in our DFT code (103 atoms): 695 s on 16 vCPUs (AMD EPYC)."]}